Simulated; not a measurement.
{"formula": "CaYbInS4", "space_group": "Pnma", "property": "band gap", "method": {"name": "HSE06, without phonons or spin–orbit coupling", "program": "dft", "known_error": "We have no test on such magnets, and in our tests on 44 magnetic insulators of 3d metals HSE06 missed the measured gap by 0.7 eV on average."}, "notes": ["Spin–orbit coupling, which is left out, splits a partly filled f shell, and may change this gap markedly.", "Coordinates of k are in the reciprocal axes of the conventional cell.", "The remaining notes are on the crystal's structure and ground state.", "r²SCAN binds trivalent Yb too weakly, by about 0.6 eV for each Yb atom beyond its usual error, and divalent YbCl₂ by 0.4, in our tests against measurement. It also puts Yb's filled 4f levels too high, which narrows the gap of a compound of divalent Yb or closes it.", "r²SCAN+rVV10 can choose the wrong magnetic order, or give one to a crystal that really has none."], "caution": "The crystal's structure or ground state is in some doubt; see the notes after the results.", "values": {"band_gap_eV": 2.2, "gap_type": "direct", "valence_top_at": "Γ", "conduction_bottom_at": "Γ", "least_direct_gap_eV": 2.2, "band_gap_with_spin_orbit_eV": null, "sizes_of_the_largest_moments_within_atomic_spheres_μB": {"Yb": 0.97}}, "structure": {"cell": {"a": 13.575, "b": 7.969, "c": 6.566}, "sites": [["Ca", "4c", 0.2307, 0.25, 0.4922], ["Yb", "4a", 0, 0, 0], ["In", "4c", 0.4076, 0.25, 0.9154], ["S", "4c", 0.0714, 0.25, 0.7621], ["S", "4c", 0.414, 0.25, 0.2834], ["S", "8d", 0.1641, 0.5083, 0.2344]], "relaxed_in": "r²SCAN+rVV10", "starting_structure": "a calculated one from the Materials Project"}, "ground_state": {"method": "r²SCAN+rVV10", "program": "dft", "energy_above_hull_meV_per_atom": 46, "band_gap_eV": 0.24, "band_gap_with_spin_orbit_eV": 0.2, "magnetic_order": "antiferromagnetic"}, "notes_on_the_results": {"notes": ["The conduction bands are as low at the zone-boundary point k = (0.5, 0, 0), to within 0.01 eV.", "HSE06 with spin–orbit coupling isn't set up here for magnets. The change that the coupling makes in r²SCAN+rVV10 would leave a gap of 2.16 eV, but what it does to this partly filled shell there needn't hold in HSE06.", "The remaining notes are on the crystal's structure and ground state.", "The ground state's band edges weren't searched for again with spin–orbit coupling, so its gap with that may be too wide."]}, "run_times": {"this_property": ["HSE06 single point with band energies, 2 runs (28 atoms, 18 k-points, spin-polarised): 40 min (bands at 5 k-points) and 43 min (bands at 9 k-points) on 32 vCPUs (AMD EPYC)."]}}